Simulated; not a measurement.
{"formula": "BiGaTeO6", "space_group": "P312", "property": "point defect", "of": {"defect": "N on O's site"}, "method": {"name": "HSE06 supercell at one k-point, with the atoms held where r²SCAN left them after a search in PBEsol, and corrected for its size", "program": "VASP 6.6.1, with our DFT code for the band gap and the permittivities, and pydefect 0.10.1 for the correction", "known_error": "Only two deep acceptors' levels were checked, which were 0.06 and 0.13 eV deeper than measured."}, "notes": ["Charges from +1 to −1 were calculated, in a supercell of 72 atoms whose images lie 10.0 Å apart. There, at one mean-value k-point, away from Γ, VASP relaxed ten defect structures with PBEsol, and then, with r²SCAN, the best at each charge that the defect held. A relaxation stops, often at its first step in the second functional, once it is predicted to gain under 4 meV more in the first or 8 meV in the second, and that gain is counted. One that runs out of steps may have up to 50 meV left. The size correction (after Kumagai and Oba) uses a static permittivity of 22 to 29 by axis.", "Only the nearest neighbours are listed, so longer bonds may be left out.", "In such a compound of Bi, HSE06's gap may be too wide as well as too narrow, and the levels' depths err with it.", "The remaining notes are on the crystal's structure and ground state.", "With spin–orbit coupling a gap in r²SCAN is usually too narrow, so it needn't be nearer the real one than the gap without."], "values": {"host_band_gap_eV": 3.58, "stable_charges": [0, -1], "transition_levels": [{"charges": "0/-1", "above_valence_band_eV": 1.12, "below_conduction_band_eV": 2.47}]}, "structure": {"cell": {"a": 5.163, "c": 5.01}, "sites": [["Bi", "1a", 0, 0, 0], ["Ga", "1d", "1/3", "2/3", 0.5], ["Te", "1f", "2/3", "1/3", 0.5], ["O", "6l", 0.3741, 0.0073, 0.2854]], "relaxed_in": "r²SCAN", "starting_structure": "a calculated one from the Open Quantum Materials Database"}, "ground_state": {"method": "r²SCAN", "program": "our DFT code", "energy_above_hull_meV_per_atom": 0, "magnetic_order": "none"}, "notes_on_the_results": {"notes": ["VASP then ran HSE06 on two of the defect's structures and on the perfect cell, with the atoms held. Those are the states that were stable in r²SCAN or might become so, and the hybrid hasn't tested any other charge. The valence-band top is the perfect cell's highest level, moved by r²SCAN's step from its k-point to the true top, and the gap of 3.6 eV is HSE06's by our DFT code. These values leave out spin–orbit coupling, which narrows the ground state's gap by 0.53 eV.", "As the Fermi level rises through the gap, the defect's charge goes from 0 to −1. (0/−1) lies 1.12 eV above the valence-band top and 2.47 eV below the conduction-band bottom. No positive state was found to be stable in the gap.", "Counting from the valence-band top, the study from r²SCAN's energies, in the same gap, has (0/−1) at 1.14 eV.", "At a charge of −1, it has 1 Te at 1.93 Å, 1 Ga at 1.95 Å and 1 Bi at 2.22 Å, where O had 1 Te at 1.93 Å, 1 Ga at 1.98 Å and 1 Bi at 2.39 Å. At a charge of 0, with one unpaired electron and 80% of the atoms' spin on one N, it has 1 Ga at 2.01 Å, 1 Te at 2.01 Å and 1 Bi at 2.38 Å, where O had 1 Te at 1.93 Å, 1 Ga at 1.98 Å and 1 Bi at 2.39 Å.", "The remaining notes are on the crystal's structure and ground state.", "Without spin–orbit coupling, a wide gap in r²SCAN of an oxide of Bi is typically within about 10% of the measured edge of absorption."]}, "run_times": {"this_property": ["Our DFT code, r²SCAN single point (9 atoms, 96 k-points): 7 s on 4 vCPUs (AMD EPYC).", "Our DFT code, HSE06 single point with band energies (9 atoms, 96 k-points, bands at 3 k-points): 39 s on 16 vCPUs (AMD EPYC).", "Our DFT code, r²SCAN single point with band energies (9 atoms, 6×6×6 k-mesh, bands at 4 k-points): 10 s on 4 vCPUs (AMD EPYC).", "Our DFT code, r²SCAN DFPT Γ-point phonons, permittivity and Born charges with their ground state (9 atoms, 96 k-points, further k-points of its own for the field's response): 17 s on 16 vCPUs (AMD EPYC).", "pydefect, finite-size charge corrections, 10 runs: 2 to 3 s each on 4 vCPUs, summing to 24 s.", "Its runs, timed or not, include those on the perfect crystal, and the semilocal search for the defect's structures."]}}